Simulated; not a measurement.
{"formula": "AgCuAl2O4", "space_group": "P-6m2", "property": "point defect", "of": {"defect": "interstitial H"}, "method": {"name": "r²SCAN supercell at one k-point, searched from several starting structures in PBEsol, corrected for its size, and set against HSE06's band edges", "program": "VASP 6.6.1, with our DFT code for the band edges and the permittivity, and pydefect 0.10.1 for the correction", "known_error": "Hydrogen's levels were 0.07 eV from measured ones on average in eight semiconductors; formation energies were 0.5 eV off for Schottky and Frenkel pairs, nearly all in halides, and a like calculation of neutral oxygen vacancies was 0.8 eV off."}, "notes": ["Charges from +1 to −1 were calculated, in a supercell of 96 atoms whose images lie 9.9 Å apart. There, at one mean-value k-point, away from Γ, VASP relaxed 13 defect structures with PBEsol, and then, with r²SCAN, the best at each charge that the defect held. A relaxation stops, often at its first step in the second functional, once it is predicted to gain under 4 meV more in the first or 8 meV in the second, and that gain is counted. One that runs out of steps may have up to 50 meV left. The size correction (after Kumagai and Oba) uses a static permittivity of 7.4 to 10.7 by axis.", "H₂ and O₂ are taken as no richer than at 1000 K and 1 bar, and all else is at 0 K. Steam and hydrogen's other gaseous compounds are counted only as solids at 0 K, so in a crystal that hydrogen reduces easily the true formation energy is higher.", "The remaining notes are on the crystal's structure and ground state.", "r²SCAN binds monovalent Cu in oxides too weakly against divalent Cu and the metal, by about 0.1 eV for each Cu atom in our test against measurement. So it makes Cu₂O unstable against CuO and Cu, though the real one is stable.", "r²SCAN puts Cu's and Ag's filled d levels too high, so such a compound's gap is typically 0.8 to 1.5 eV too narrow, and can close."], "caution": "Some of these results are doubtful; see the notes after them.", "structure": {"cell": {"a": 2.864, "c": 11.775}, "sites": [["Ag", "1a", 0, 0, 0], ["Cu", "1d", "1/3", "2/3", 0.5], ["Al", "2i", "2/3", "1/3", 0.2606], ["O", "2g", 0, 0, 0.1794], ["O", "2h", "1/3", "2/3", 0.3421]], "relaxed_in": "r²SCAN", "starting_structure": "a calculated one from the Open Quantum Materials Database"}, "values": {"host_band_gap_eV": 2.34, "stable_charges": null, "transition_levels": [{"charges": "+1/0", "above_valence_band_eV": null, "below_conduction_band_eV": null}, {"charges": "0/-1", "above_valence_band_eV": 2.25, "below_conduction_band_eV": 0.09}], "formation_energy_with_fermi_level_at_valence_band_top_eV": {"+1": null, "0": 2.03, "-1": 4.28}, "formation_energy_with_fermi_level_in_mid_gap_eV": null, "growth_for_these_energies": {"favours_the_defect": "most", "chemical_potentials_from_elements_at_0_K_eV": {"H": -1.06}, "in_equilibrium_with": ["the phases into which the crystal would decompose, in its place", "elemental Ag", "solid CuAlO₂ from the Materials Project", "solid AlO(OH) from the Materials Project"]}, "unpaired_electrons": {"+1": 0, "0": 1, "-1": 0}}, "ground_state": {"method": "r²SCAN", "program": "our DFT code", "energy_above_hull_meV_per_atom": 27, "magnetic_order": "none"}, "notes_on_the_results": {"notes": ["Aligned by the mean electrostatic potential, HSE06's valence-band top lies 0.83 eV below r²SCAN's, and its conduction-band bottom 0.20 eV above r²SCAN's, whose gap is 1.31 eV with the supercell's settings. Unless it is said below, a deep level stays put while those edges move, so its depth changes by that edge's shift.", "At a charge of +1, it has 3 Cu at 1.66 to 1.69 Å. At a charge of 0, with one unpaired electron and 74% of the atoms' spin on three Cu and one H, it has 3 Cu at 1.68 Å. At a charge of −1, it has 3 Ag at 1.79 Å.", "These energies put the crystal 27 meV per atom above its competing phases of other formulas, which is within the functional's error, so it is taken as level with them, which narrows the chemical potentials' range or fixes them.", "The following capture's numbers are only for information, and aren't settled, since the energy of one of its two charges isn't. At a charge of 0 the defect can capture a hole from the valence-band top, which frees 1.20 eV. The energy that the atoms then give to phonons is uncertain, since before they move the captured carrier may lie partly in a band, so it isn't given, and nor is what follows from it. Any error in HSE06's gap passes into these energies.", "This method gives each carrier all of its band edge's move from r²SCAN to HSE06, or none of it, though a carrier may really take a part. Carriers that several atoms near the defect share are given none, which may leave the calculated state too low at a charge of +1. So the energy at a charge of +1 turns on that, and isn't settled. That leaves the list of stable charges and the level (+1/0) unsettled.", "These numbers aren't settled, and are only for information. The charges that came out stable are +1, 0 and −1. With the Fermi level at the valence-band top, the formation energy came out at 0.82 eV at a charge of +1. Counted from the valence-band top, the runs put the level (+1/0) at 1.20 eV. In mid-gap the formation energy came out at 1.99 eV.", "The level (0/−1) lies inside r²SCAN's own conduction band, and would leave the gap if it moved with that edge to HSE06's. The level (0/−1) lies so near the conduction-band bottom that the charge −1 may not be stable. Only its likeliest places were calculated, so a lower one may have been missed. Only the nearest neighbours are listed, so longer bonds may be left out."]}, "run_times": {"this_property": ["Our DFT code, r²SCAN single point (8 atoms, 128 k-points): 7 s on 4 vCPUs (AMD EPYC).", "Our DFT code, HSE06 single point with band energies (8 atoms, 300 k-points, bands at 4 k-points): 55 s on 16 vCPUs (AMD EPYC).", "Our DFT code, r²SCAN single point with band energies (8 atoms, 300 k-points, bands at 4 k-points): 6 s on 4 vCPUs (AMD EPYC).", "Our DFT code, r²SCAN DFPT Γ-point phonons, permittivity and Born charges with their ground state (8 atoms, 300 k-points, further k-points of its own for the field's response): 18 s on 16 vCPUs (AMD EPYC).", "pydefect, finite-size charge corrections, 15 runs: 2 to 3 s each on 4 vCPUs (AMD EPYC), summing to 37 s.", "Its runs, timed or not, include those on the perfect crystal, and any on an element, but not those behind its hull of competing phases."]}}